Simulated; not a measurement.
{"what": "The passage of one Sr atom through monolayer 1H-WS₂ with one S vacancy in the upper face.", "series": ["Metals through monolayer 1H-WS₂ with one S vacancy in the upper face (the metal changes)", "Sr through openings in monolayer 1H-WS₂ (the opening changes)", "Sr through sheets with one chalcogen vacancy in the upper face (the sheet changes)"], "method": "Plane-wave PAW DFT in our DFT code, with a smooth cutoff about 330 eV, Gaussian smearing of 0.01 eV, a dipole correction and a search for lower electronic states at each minimum and top. Structures, and every value that names no other method, are from r²SCAN+rVV10 on Γ alone, at its own lattice constant. The values of HSE06+rVV10, rev-vdW-DF2, RPBE are single points at those structures, and not their own minima or saddles. HSE06's rVV10 has our DFT code's own fitted damping. RPBE has no dispersion. Each value under energies includes the change that r²SCAN+rVV10 gave on a Γ-centred 3×3 k-mesh. The periodic cell is neutral, with one guest, and the sheet free-standing, with no substrate, metal film or field. Energies are static, with no zero-point or thermal terms, and with collinear spin and no spin–orbit coupling.", "search": "The learned potential PET-MAD-S 1.6 proposed the structures: it dropped the atom on up to ten spots of each face (or of one, where they're alike) and put it at 16 random places in the sheet, all within 2.4 Å of the defect's middle, and relaxed 14 ways through, of which 1 had its minima relaxed in DFT. The minima and tops given here were then relaxed in r²SCAN+rVV10, with every atom free and the cell fixed, the tops by a climbing elastic band. The atom was also dropped into the widest channel in r²SCAN+rVV10 itself. The path is the lowest over all those hops, which may be joined through copies by symmetry. Hops that looked far lower than the highest weren't climbed. No path was tried on which the atom stays behind in place of one of the sheet's, so a lower route may exist. The landings and the path were chosen on the coarser k-mesh. In choosing the deepest minimum, one more within 0.15 eV of the lowest was also compared on the finer one.", "lab_check": "The barriers are unchecked, as we found no measured one for a metal's passage through a known opening. Against related measurements, mostly on supported sheets or bulk crystals, r²SCAN+rVV10 missed two of our marks. Taking a top under the free atom's energy plus 0.3 eV as passable, it gave 4 of 5 reported outcomes (3 of them inferred with DFT's help), but not the only one that was blocked, Au at bilayer silica. For K on graphene it gave a binding 46% (0.46 eV) stronger, and a height just over 7% lower, than those on graphite, against marks of 25% and 7%. It met our marks on 6 bond lengths in graphene's holes (1.2% off on average; 4 are EXAFS fits of N-doped carbon powders) and on adatoms' sites and magnetism (5 of 6 right, but not Co's site).", "known_errors": "The search can miss a lower path or minimum. A second one, with other random starts and twice the effort, moved 5 of 58 random cases' barriers by over 0.1 eV: one down by 0.4 eV (53%), and four up by 8 to 14%. Another learned potential led DFT to a barrier over 0.1 eV lower in 2 of 27 (by 4 to 5%), and to such a deeper minimum in 1 of 28 (by 7% of its binding). Cells about twice as large moved 10 barriers by 0.05 eV on average (1.5% of their mean, but 45% of the smallest), and their binding energies by up to 7%, though the cases that depend most on the k-mesh weren't among them. In 4 cases VASP, on the same structures, differed by up to 0.02 eV in the barrier (at most 8%) and up to 0.13 eV in the binding energy (29% of that one).", "definitions": "A minimum counts if the guest has pulled none of the sheet's atoms from its place and lies within 3.2 Å of the defect's axis, or else only where no other was found. A landing is the lowest such one that an atom dropped from that side relaxed into, which can lie within the sheet, or at which the proposed paths stopped at over 2.1 Å from the middle on that side, if the way from there has the same top. A barrier is the path's top over that landing, so it leaves out the energy to get away again afterwards. The binding energy is the free atom's and the empty sheet's, less that of the deepest minimum that counts, which needn't lie on the path. A height is over the sheet's middle plane, as that lies about the atom. The solid metal is fcc Sr.", "empty_sheet": {"cell": "W27S53", "unstrained_lattice_constant_A": 3.17, "faces_are_alike": false, "widest_straight_channel_radius_to_the_nuclei_A": 1.76, "cell_moment_muB": {"r²SCAN+rVV10": 0.0, "HSE06+rVV10": 0.0, "rev-vdW-DF2": 0.0, "RPBE": 0.0}, "highest_filled_and_lowest_empty_level_from_the_upper_vacuum_eV": {"r²SCAN+rVV10": [-5.93, -4.42], "HSE06+rVV10": [-6.2, -4.24]}, "about": "This is the lowest form that was found from starts near the plain cut. One whose atoms have hopped to other sites could be lower.", "largest_move_as_the_opening_relaxed_A": 0.14}, "free_atom_moment_muB": {"r²SCAN+rVV10": 0.0, "HSE06+rVV10": 0.0, "rev-vdW-DF2": 0.0, "RPBE": 0.0}, "outcome": "In r²SCAN+rVV10 the cell's moment is 2 μB at the upper landing and 0 at the top, so the barrier assumes that the spin changes freely on the way.", "energies": {"barrier_from_above_eV": {"r²SCAN+rVV10": 10.35, "HSE06+rVV10": 10.15, "rev-vdW-DF2": 9.92, "RPBE": 10.4}, "barrier_from_below_eV": {"r²SCAN+rVV10": 8.8, "HSE06+rVV10": 8.52, "rev-vdW-DF2": 8.53, "RPBE": 8.98}, "binding_energy_eV": {"r²SCAN+rVV10": 3.79, "HSE06+rVV10": 3.73, "rev-vdW-DF2": 3.12, "RPBE": 2.52}, "top_over_the_free_atom_eV": {"r²SCAN+rVV10": 6.56, "HSE06+rVV10": 6.42, "rev-vdW-DF2": 6.8, "RPBE": 7.87}, "deepest_minimum_over_the_solid_metal_eV": {"r²SCAN+rVV10": -1.82}, "top_over_the_solid_metal_eV": {"r²SCAN+rVV10": 8.54}, "deepest_minimum_over_an_adatom_on_the_perfect_sheet_eV": {"r²SCAN+rVV10": -2.54, "HSE06+rVV10": -2.69, "rev-vdW-DF2": -2.27, "RPBE": -2.29}, "top_over_an_adatom_on_the_perfect_sheet_eV": {"r²SCAN+rVV10": 7.81, "HSE06+rVV10": 7.47, "rev-vdW-DF2": 7.65, "RPBE": 8.1}}, "agreement": {"barrier_from_above": "The 4 functionals span 0.48 eV (5% of r²SCAN+rVV10's value), and agree on the sign.", "binding_energy": "The 4 functionals span 1.27 eV (34% of r²SCAN+rVV10's value), and agree on the sign.", "top_over_the_free_atom": "The 4 functionals span 1.45 eV (22% of r²SCAN+rVV10's value), and agree on the sign."}, "rates": {"about": "log₁₀ of the passages a second of an atom at the upper landing, by Arrhenius's law with an assumed, and not calculated, attempt frequency of 10¹³ per second. It leaves out getting away on the far side, and the atom's leaving by easier ways.", "at_100_C": {"r²SCAN+rVV10": -126.8, "HSE06+rVV10": -124.1, "rev-vdW-DF2": -121.0, "RPBE": -127.5, "spread_in_decades": 6.5}, "at_400_C": {"r²SCAN+rVV10": -64.5, "HSE06+rVV10": -63.0, "rev-vdW-DF2": -61.3, "RPBE": -64.9, "spread_in_decades": 3.6}}, "landing_from_above": {"height_A": 2.74, "nearest_neighbours_A": {"S": [3.24, 3.25, 3.25, 3.25, 3.26, 3.26], "W": [3.28, 3.29, 3.29]}, "guest_hirshfeld_moment_muB": 0.17, "guest_bader_charge_e": 1.49, "largest_move_of_a_sheet_atom_A": 0.08, "cell_moment_muB": {"r²SCAN+rVV10": 2.0, "HSE06+rVV10": 2.0, "rev-vdW-DF2": 2.0, "RPBE": 2.0}, "highest_filled_and_lowest_empty_level_from_the_upper_vacuum_eV": {"r²SCAN+rVV10": [-4.33, -3.59], "HSE06+rVV10": [-4.64, -3.42]}}, "landing_from_below": {"height_A": -3.51, "nearest_neighbours_A": {"S": [2.72, 2.72, 2.74]}, "guest_hirshfeld_moment_muB": 0.0, "guest_bader_charge_e": 1.57, "largest_move_of_a_sheet_atom_A": 0.17, "cell_moment_muB": {"r²SCAN+rVV10": 0.0, "HSE06+rVV10": 0.0, "rev-vdW-DF2": 0.0, "RPBE": 0.0}, "highest_filled_and_lowest_empty_level_from_the_upper_vacuum_eV": {"r²SCAN+rVV10": [-4.72, -4.11], "HSE06+rVV10": [-4.97, -4.14]}}, "top_of_the_path": {"height_A": -0.6, "nearest_neighbours_A": {"S": [2.48, 2.79, 2.79], "W": [2.49, 2.85, 2.85, 3.41, 3.41]}, "guest_hirshfeld_moment_muB": 0.0, "guest_bader_charge_e": 1.16, "sheet_bonds_opened": ["S–W from 2.38 to 4.90 Å"], "sheet_bonds_made": ["S–W from 4.08 to 2.49 Å", "S–W from 4.02 to 2.47 Å"], "largest_move_of_a_sheet_atom_A": 1.7, "cell_moment_muB": {"r²SCAN+rVV10": 0.0, "HSE06+rVV10": 0.0, "rev-vdW-DF2": 0.0, "RPBE": 0.0}, "highest_filled_and_lowest_empty_level_from_the_upper_vacuum_eV": {"r²SCAN+rVV10": [-5.17, -4.54], "HSE06+rVV10": [-5.5, -4.41]}, "energy_of_bending_the_sheet_alone_eV": 8.24}, "path": {"about": "From above to below, in r²SCAN+rVV10, without the finer mesh. Energies count from the landing from above, and the images' include the smearing's entropy.", "steps": [{"minimum_eV": 0.0, "height_A": 2.74, "nearest_neighbours_A": {"S": [3.24, 3.25, 3.25, 3.25, 3.26, 3.26], "W": [3.28, 3.29, 3.29]}}, {"hop": "climbed", "top_eV": 10.3, "images_height_A": [2.74, 2.47, 1.88, 0.63, -0.6, -1.74, -2.83, -3.38, -3.54], "images_eV": [0.0, 1.67, 5.8, 8.65, 10.3, 9.1, 6.05, 3.25, 1.6], "images_cell_moment_muB": [2.0, 0.0, 0.0, 0.0, 0.0, 0.0, 0.0, 0.0, 0.0]}, {"minimum_eV": 1.6, "height_A": -3.54, "nearest_neighbours_A": {"S": [2.76, 2.78, 2.78], "W": [3.46]}}, {"hop": "not climbed, as it looked far lower than the highest"}, {"minimum_eV": 1.58, "height_A": -3.51, "nearest_neighbours_A": {"S": [2.72, 2.72, 2.74]}}], "crosses_this_far_from_the_axis_A": 1.1}, "structures": {"about": "Cartesian positions in Å, from r²SCAN+rVV10, of the guest and of 24 of the sheet's atoms about its way.", "cell": [[14.265, 8.236, 0.0], [-14.265, 8.236, 0.0], [0.0, 0.0, 17.0]], "empty": ["W 3.14 -1.81 -0.03", "W 1.51 0.87 -0.09", "S 3.07 0.00 1.52", "S 3.16 0.02 -1.60", "W 4.73 0.92 0.00", "W -1.51 0.87 -0.09", "S 0.00 0.00 -1.70", "W -3.16 3.64 0.00", "S -1.54 2.66 1.52", "S -1.60 2.73 -1.60", "W 0.00 3.63 -0.03", "S 1.54 2.66 1.52", "S 1.60 2.73 -1.60", "W 3.16 3.64 0.00", "S 4.74 2.74 1.58", "W -3.14 -1.81 -0.03", "S -1.54 -2.66 1.52", "S -1.56 -2.75 -1.60", "W 1.57 -4.56 0.00", "W 0.00 -1.75 -0.09", "S 1.54 -2.66 1.52", "S 1.56 -2.75 -1.60", "S -3.07 0.00 1.52", "S -3.16 0.02 -1.60"], "landing_from_above": ["Sr 0.01 0.00 2.61", "W 3.16 -1.82 -0.04", "W 1.56 0.90 -0.14", "S 3.06 0.00 1.52", "S 3.21 -0.01 -1.63", "W 4.74 0.91 0.00", "W -1.56 0.90 -0.14", "S 0.00 0.00 -1.72", "W -3.16 3.65 0.00", "S -1.53 2.65 1.52", "S -1.60 2.78 -1.62", "W 0.00 3.64 -0.04", "S 1.53 2.65 1.52", "S 1.60 2.78 -1.63", "W 3.16 3.65 0.00", "S 4.74 2.73 1.58", "W -3.16 -1.82 -0.04", "S -1.53 -2.65 1.52", "S -1.61 -2.77 -1.63", "W 1.58 -4.56 0.00", "W 0.00 -1.80 -0.14", "S 1.53 -2.65 1.52", "S 1.61 -2.77 -1.63", "S -3.06 0.00 1.52", "S -3.21 -0.01 -1.62"], "landing_from_below": ["Sr 1.65 -0.96 -3.60", "W 3.18 -1.78 -0.07", "W 1.61 0.90 -0.20", "S 3.09 0.03 1.48", "S 3.30 0.05 -1.66", "W 4.79 0.93 -0.03", "W -1.58 0.78 -0.07", "S -0.05 0.06 -1.72", "W -3.16 3.64 0.02", "S -1.52 2.61 1.51", "S -1.61 2.72 -1.58", "W 0.02 3.62 -0.05", "S 1.57 2.62 1.47", "S 1.62 2.79 -1.65", "W 3.18 3.65 -0.03", "S 4.75 2.74 1.55", "W -3.19 -1.84 -0.04", "S -1.59 -2.64 1.56", "S -1.61 -2.77 -1.62", "W 1.57 -4.57 0.01", "W -0.16 -1.70 -0.08", "S 1.50 -2.60 1.46", "S 1.53 -2.78 -1.57", "S -3.11 -0.04 1.56", "S -3.21 0.01 -1.60"], "top_of_the_path": ["Sr 0.94 0.54 -0.77", "W 3.21 -1.89 -0.07", "W 2.98 1.72 0.02", "S 3.31 -0.09 1.54", "S 3.54 -0.05 -1.61", "W 5.19 0.66 0.07", "W -1.88 0.72 -0.36", "S -0.77 -0.44 -2.27", "W -3.13 3.59 -0.04", "S -1.52 2.47 1.35", "S -1.61 2.74 -1.70", "W -0.03 3.73 -0.07", "S 1.58 2.91 1.54", "S 1.72 3.09 -1.61", "W 3.16 4.16 0.07", "S 4.66 2.69 1.58", "W -3.32 -1.92 -0.12", "S -1.68 -2.70 1.44", "S -1.87 -3.00 -1.75", "W 1.54 -4.50 -0.04", "W -0.31 -1.99 -0.36", "S 1.38 -2.55 1.35", "S 1.57 -2.76 -1.70", "S -3.17 -0.10 1.44", "S -3.53 -0.12 -1.75"]}, "run_times": ["relaxation with r²SCAN+rVV10 in our DFT code (3 atoms): 5 s on 8 vCPUs (AMD EPYC).", "starting structures, relaxed by the learned potential PET-MAD-S 1.6 (80 atoms): 53 s on 4 vCPUs (AMD EPYC).", "r²SCAN+rVV10 relaxations in our DFT code, with searches for lower electronic states, 20 runs (80 to 81 atoms): 63 to 873 s each on 16 vCPUs (AMD EPYC, Intel Xeon).", "a search for resting places and paths, by the learned potential PET-MAD-S 1.6 (81 atoms): 1,638 s on 8 vCPUs (AMD EPYC).", "r²SCAN+rVV10 climbing elastic band in our DFT code, with a search for lower electronic states at its top (81 atoms): 3,792 s on 16 vCPUs (Intel Xeon).", "single points in our DFT code, with searches for lower electronic states, by r²SCAN+rVV10, rev-vdW-DF2, RPBE, 6 runs (1 to 81 atoms): 48 to 1,571 s each on 16 vCPUs (AMD EPYC, AMD EPYC 9755, Intel Xeon).", "HSE06+rVV10 single point in our DFT code, started from r²SCAN+rVV10's, with searches for lower electronic states, 3 runs (81 atoms): 40 to 65 s each on one H100.", "single points in our DFT code, with searches for lower electronic states, by r²SCAN+rVV10 (80 atoms): 309 s on 16 vCPUs (AMD EPYC).", "HSE06+rVV10 single point in our DFT code, started from r²SCAN+rVV10's, with searches for lower electronic states, 2 runs (1 to 80 atoms): 14 to 33 s each on one H200.", "r²SCAN+rVV10 relaxation of the solid metal in our DFT code (1 atoms): 120 s on 8 vCPUs (AMD EPYC)."]}